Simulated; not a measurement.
{"material": "amorphous Co₆₄B₂₇P₉", "nominal_atomic_percent": {"B": 27.0, "Co": 64.0, "P": 9.0}, "how_its_cells_were_made": "The learned potential PET-OMat-S 1.0 cooled 4 melts of about 100 atoms (starting temperature 2300 to 2400 K) at 63 to 67 K/ps, with its pressure corrected to DFT's, to 45% of their starting temperature, and then to 300 K in a few ps. VASP, in r²SCAN at one k-point, with collinear spin from a ferromagnetic start, then relaxed each glass's atoms and volume at 0 K. So fast a quench leaves more disorder than a real glass has, and the composition may really crystallise or unmix.", "cell": "Number 4 of 4. One cell's values scatter about the glass's.", "atoms_in_the_cell": {"B": 27, "Co": 64, "P": 9}, "structure": {"method": "A learned potential's quench, relaxed in r²SCAN by VASP.", "cubic_cell_side_angstrom": 9.759, "positions_angstrom": {"B": [[0.39, 4.27, 0.32], [2.1, 0.58, 3.89], [6.46, 8.52, 6.73], [5.09, 3.76, 0.09], [8.29, 5.68, 3.8], [8.98, 9.22, 3.85], [0.45, 7.16, 1.83], [5.17, 8.08, 5.39], [7.36, 8.63, 1.4], [5.7, 0.55, 9.11], [5.95, 6.45, 9.16], [4.6, 7.48, 2.23], [3.65, 5.77, 6.81], [8.84, 7.35, 4.64], [7.13, 2.07, 1.65], [3.51, 8.77, 1.48], [0.61, 4.27, 5.13], [2.0, 2.46, 3.15], [8.79, 1.06, 8.43], [8.19, 2.32, 3.15], [0.6, 0.16, 4.81], [8.37, 4.29, 9.71], [7.69, 4.7, 6.71], [6.72, 3.2, 7.03], [2.85, 5.9, 0.22], [7.89, 4.05, 2.87], [7.15, 1.86, 5.77]], "Co": [[5.45, 9.25, 1.3], [5.58, 5.02, 6.2], [3.67, 0.26, 9.55], [8.7, 1.36, 4.73], [2.38, 0.1, 5.92], [9.05, 5.69, 5.73], [0.45, 1.08, 2.81], [1.67, 5.68, 6.11], [2.46, 4.3, 4.12], [0.19, 2.59, 8.85], [4.24, 7.46, 0.05], [0.16, 3.55, 3.36], [4.41, 6.45, 4.08], [6.71, 4.11, 1.14], [8.69, 2.7, 6.82], [6.03, 8.26, 3.51], [7.53, 6.7, 7.34], [3.78, 3.33, 2.17], [6.7, 4.7, 8.46], [5.36, 1.93, 0.85], [8.86, 2.82, 1.28], [9.33, 4.85, 8.06], [0.58, 7.97, 5.83], [3.6, 8.83, 3.77], [4.38, 5.14, 8.66], [8.03, 8.91, 5.62], [6.56, 8.39, 8.98], [1.02, 8.48, 3.38], [5.03, 2.47, 8.14], [0.55, 6.04, 3.69], [3.32, 7.67, 6.09], [7.43, 0.39, 2.84], [8.77, 8.67, 8.0], [1.57, 9.04, 1.13], [2.53, 6.65, 8.18], [3.64, 1.89, 4.27], [2.15, 4.17, 9.02], [3.11, 0.91, 2.1], [7.35, 2.59, 9.03], [5.46, 2.74, 5.63], [8.04, 6.41, 9.62], [4.79, 9.46, 7.4], [9.17, 8.38, 0.52], [8.43, 7.57, 2.75], [6.37, 5.35, 3.19], [2.58, 7.02, 2.06], [5.85, 0.32, 5.23], [4.44, 5.38, 1.45], [1.53, 2.59, 1.17], [1.15, 0.15, 8.68], [6.04, 2.7, 3.23], [5.18, 7.04, 7.34], [7.06, 0.7, 7.48], [8.98, 5.31, 1.77], [6.84, 6.74, 5.09], [2.43, 1.91, 7.8], [7.61, 0.58, 0.35], [6.34, 6.9, 1.36], [3.37, 3.83, 6.55], [0.05, 0.61, 6.72], [1.28, 2.26, 5.2], [7.67, 3.74, 4.86], [0.85, 6.28, 0.11], [1.77, 4.82, 1.83]], "P": [[0.04, 0.89, 0.64], [4.67, 4.2, 4.22], [5.16, 0.69, 3.11], [0.34, 6.86, 7.75], [2.83, 8.72, 8.04], [2.31, 7.0, 4.39], [1.15, 3.58, 7.06], [3.32, 2.42, 0.02], [4.02, 1.45, 6.4]]}}, "density": {"method": "The volume that VASP's r²SCAN gave after the learned potential's quench.", "known_error": "Against 31 measured amorphous metals it was 3% high on average, and its root-mean-square error in a change was 9%.", "g_per_cm3": 7.76}}